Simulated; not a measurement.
{"series": "Responses to fields and strains: ZnO with n Cd on cation sites, in a cell of 48 formula units, stress-free", "what_changes": "the number n", "about": "These values are gathered from the members' own records, and the series may have further members that aren't given here. A pair of members is compared in the methods that have both. The methods disagree on it if two put it in opposite orders, each by more than any stated margin, and it's otherwise too close to tell if one is within that margin. Signs are counted likewise. A percentage is null where the mean size is within the margin. Agreement between methods doesn't show that they're right.", "quantities": [{"quantity": "the wurtzite phase's static permittivity along c", "methods_and_checks": ["DFT, for one domain at 0 K, from structures that the learned potential PET-MAD proposed. Each functional has its own relaxations. Against measurements, the static permittivity of stress-free cells in r²SCAN+rVV10 had errors of +12 to +18% (2 values) in ZnO and its alloys."], "members": [{"member": "n = 0 (Zn48O48)", "r²SCAN+rVV10": 9.52, "r²SCAN": 9.65, "PBEsol": 10.86, "LDA": 10.11, "HSE06": 9.04}, {"member": "n = 2 (Zn46Cd2O48)", "r²SCAN+rVV10": 9.69, "r²SCAN": 9.81, "PBEsol": 11.12, "LDA": 10.36, "HSE06": 9.15}, {"member": "n = 4 (Zn44Cd4O48)", "note": "Its own record lists a doubt. In PBEsol the wurtzite phase's gap is under 0.6 eV, where a functional's error in the gap can weigh heavily on the responses.", "r²SCAN+rVV10": 9.86, "r²SCAN": 9.99, "PBEsol": 11.4, "LDA": 10.62, "HSE06": 9.27}, {"member": "n = 8 (Zn40Cd8O48)", "note": "Its own record lists a doubt. In PBEsol and LDA the wurtzite phase's gap is under 0.6 eV, where a functional's error in the gap can weigh heavily on the responses.", "r²SCAN+rVV10": 10.21, "r²SCAN": 10.32, "PBEsol": 11.97, "LDA": 11.18, "HSE06": 9.49}, {"member": "n = 12 (Zn36Cd12O48)", "note": "Its own record lists a doubt. In PBEsol and LDA the wurtzite phase's gap is under 0.6 eV, where a functional's error in the gap can weigh heavily on the responses.", "r²SCAN+rVV10": 10.57, "r²SCAN": 10.67, "PBEsol": 12.63, "LDA": 11.8, "HSE06": 9.7}, {"member": "n = 16 (Zn32Cd16O48)", "r²SCAN+rVV10": 10.9, "r²SCAN": 10.98, "HSE06": 9.85}, {"member": "n = 20 (Zn28Cd20O48)", "note": "Its own record lists a doubt. In r²SCAN+rVV10 and r²SCAN the wurtzite phase's gap is under 0.6 eV, where a functional's error in the gap can weigh heavily on the responses.", "r²SCAN+rVV10": 11.21, "r²SCAN": 11.26, "HSE06": 9.97}, {"member": "n = 24 (Zn24Cd24O48)", "note": "Its own record lists a doubt. In r²SCAN+rVV10 and r²SCAN the wurtzite phase's gap is under 0.6 eV, where a functional's error in the gap can weigh heavily on the responses.", "r²SCAN+rVV10": 11.67, "r²SCAN": 11.67, "HSE06": 10.21}], "agreement": {"margin": 0.05, "all methods": {"on_each_member's_sign": {"agree": 8, "disagree": 0}, "on_each_pair's_order": {"agree": 28, "disagree": 0}}, "r²SCAN against r²SCAN+rVV10": {"on_each_member's_sign": {"agree": 8, "disagree": 0}, "on_each_pair's_order": {"agree": 28, "disagree": 0}, "mean_difference": 0.09, "mean_absolute_difference_as_percent_of_the_mean_size": 0.9, "mean_absolute_difference_in_changes_between_members_as_percent_of_their_mean_size": 5.5}, "HSE06 against r²SCAN+rVV10": {"on_each_member's_sign": {"agree": 8, "disagree": 0}, "on_each_pair's_order": {"agree": 28, "disagree": 0}, "mean_difference": -0.869, "mean_absolute_difference_as_percent_of_the_mean_size": 8.3, "mean_absolute_difference_in_changes_between_members_as_percent_of_their_mean_size": 45.5}, "PBEsol against r²SCAN+rVV10": {"on_each_member's_sign": {"agree": 5, "disagree": 0}, "on_each_pair's_order": {"agree": 10, "disagree": 0}, "mean_difference": 1.63, "mean_absolute_difference_as_percent_of_the_mean_size": 16.3, "mean_absolute_difference_in_changes_between_members_as_percent_of_their_mean_size": 67.6}, "LDA against r²SCAN+rVV10": {"on_each_member's_sign": {"agree": 5, "disagree": 0}, "on_each_pair's_order": {"agree": 10, "disagree": 0}, "mean_difference": 0.844, "mean_absolute_difference_as_percent_of_the_mean_size": 8.5, "mean_absolute_difference_in_changes_between_members_as_percent_of_their_mean_size": 60.3}}}, {"quantity": "the wurtzite phase's e33, in C/m²", "methods_and_checks": ["DFT, for one domain at 0 K, from structures that the learned potential PET-MAD proposed. Each functional has its own relaxations. Against measurements, the constants e of stress-free cells in r²SCAN+rVV10 had errors of +9 to +43% (3 values) in ZnO and its alloys."], "members": [{"member": "n = 0 (Zn48O48)", "r²SCAN+rVV10": 1.33, "r²SCAN": 1.26, "PBEsol": 1.25, "LDA": 1.32, "HSE06": 1.16}, {"member": "n = 2 (Zn46Cd2O48)", "r²SCAN+rVV10": 1.34, "r²SCAN": 1.28, "PBEsol": 1.26, "LDA": 1.33, "HSE06": 1.17}, {"member": "n = 4 (Zn44Cd4O48)", "note": "Its own record lists a doubt. In PBEsol the wurtzite phase's gap is under 0.6 eV, where a functional's error in the gap can weigh heavily on the responses.", "r²SCAN+rVV10": 1.37, "r²SCAN": 1.3, "PBEsol": 1.28, "LDA": 1.35, "HSE06": 1.19}, {"member": "n = 8 (Zn40Cd8O48)", "note": "Its own record lists a doubt. In PBEsol and LDA the wurtzite phase's gap is under 0.6 eV, where a functional's error in the gap can weigh heavily on the responses.", "r²SCAN+rVV10": 1.41, "r²SCAN": 1.34, "PBEsol": 1.31, "LDA": 1.39, "HSE06": 1.21}, {"member": "n = 12 (Zn36Cd12O48)", "note": "Its own record lists a doubt. In PBEsol and LDA the wurtzite phase's gap is under 0.6 eV, where a functional's error in the gap can weigh heavily on the responses.", "r²SCAN+rVV10": 1.46, "r²SCAN": 1.39, "PBEsol": 1.36, "LDA": 1.44, "HSE06": 1.25}, {"member": "n = 16 (Zn32Cd16O48)", "r²SCAN+rVV10": 1.48, "r²SCAN": 1.41, "HSE06": 1.26}, {"member": "n = 20 (Zn28Cd20O48)", "note": "Its own record lists a doubt. In r²SCAN+rVV10 and r²SCAN the wurtzite phase's gap is under 0.6 eV, where a functional's error in the gap can weigh heavily on the responses.", "r²SCAN+rVV10": 1.49, "r²SCAN": 1.42, "HSE06": 1.27}, {"member": "n = 24 (Zn24Cd24O48)", "note": "Its own record lists a doubt. In r²SCAN+rVV10 and r²SCAN the wurtzite phase's gap is under 0.6 eV, where a functional's error in the gap can weigh heavily on the responses.", "r²SCAN+rVV10": 1.63, "r²SCAN": 1.53, "HSE06": 1.34}], "agreement": {"margin": 0.015, "all methods": {"on_each_member's_sign": {"agree": 8, "disagree": 0}, "on_each_pair's_order": {"agree": 25, "disagree": 0, "too_close_to_tell": 3}}, "r²SCAN against r²SCAN+rVV10": {"on_each_member's_sign": {"agree": 8, "disagree": 0}, "on_each_pair's_order": {"agree": 26, "disagree": 0, "too_close_to_tell": 2}, "mean_difference": -0.0725, "mean_absolute_difference_as_percent_of_the_mean_size": 5.0, "mean_absolute_difference_in_changes_between_members_as_percent_of_their_mean_size": 8.7}, "HSE06 against r²SCAN+rVV10": {"on_each_member's_sign": {"agree": 8, "disagree": 0}, "on_each_pair's_order": {"agree": 25, "disagree": 0, "too_close_to_tell": 3}, "mean_difference": -0.208, "mean_absolute_difference_as_percent_of_the_mean_size": 14.4, "mean_absolute_difference_in_changes_between_members_as_percent_of_their_mean_size": 37.8}, "PBEsol against r²SCAN+rVV10": {"on_each_member's_sign": {"agree": 5, "disagree": 0}, "on_each_pair's_order": {"agree": 9, "disagree": 0, "too_close_to_tell": 1}, "mean_difference": -0.09, "mean_absolute_difference_as_percent_of_the_mean_size": 6.5, "mean_absolute_difference_in_changes_between_members_as_percent_of_their_mean_size": 18.2}, "LDA against r²SCAN+rVV10": {"on_each_member's_sign": {"agree": 5, "disagree": 0}, "on_each_pair's_order": {"agree": 9, "disagree": 0, "too_close_to_tell": 1}, "mean_difference": -0.016, "mean_absolute_difference_as_percent_of_the_mean_size": 1.2, "mean_absolute_difference_in_changes_between_members_as_percent_of_their_mean_size": 9.1}}}, {"quantity": "the wurtzite phase's d33 with its plane clamped, in pm/V", "methods_and_checks": ["DFT, for one domain at 0 K, from structures that the learned potential PET-MAD proposed. Each functional has its own relaxations. Against measurements, the constants d of stress-free cells in r²SCAN+rVV10 had errors of +71 to +122% (2 values) in ZnO and its alloys."], "members": [{"member": "n = 0 (Zn48O48)", "r²SCAN+rVV10": 5.95, "r²SCAN": 5.71, "PBEsol": 5.75, "LDA": 5.51, "HSE06": 5.3}, {"member": "n = 2 (Zn46Cd2O48)", "r²SCAN+rVV10": 6.21, "r²SCAN": 5.95, "PBEsol": 5.98, "LDA": 5.74, "HSE06": 5.5}, {"member": "n = 4 (Zn44Cd4O48)", "note": "Its own record lists a doubt. In PBEsol the wurtzite phase's gap is under 0.6 eV, where a functional's error in the gap can weigh heavily on the responses.", "r²SCAN+rVV10": 6.55, "r²SCAN": 6.28, "PBEsol": 6.27, "LDA": 6.02, "HSE06": 5.75}, {"member": "n = 8 (Zn40Cd8O48)", "note": "Its own record lists a doubt. In PBEsol and LDA the wurtzite phase's gap is under 0.6 eV, where a functional's error in the gap can weigh heavily on the responses.", "r²SCAN+rVV10": 7.16, "r²SCAN": 6.85, "PBEsol": 6.81, "LDA": 6.54, "HSE06": 6.18}, {"member": "n = 12 (Zn36Cd12O48)", "note": "Its own record lists a doubt. In PBEsol and LDA the wurtzite phase's gap is under 0.6 eV, where a functional's error in the gap can weigh heavily on the responses.", "r²SCAN+rVV10": 7.9, "r²SCAN": 7.56, "PBEsol": 7.47, "LDA": 7.19, "HSE06": 6.73}, {"member": "n = 16 (Zn32Cd16O48)", "r²SCAN+rVV10": 8.48, "r²SCAN": 8.09, "HSE06": 7.12}, {"member": "n = 20 (Zn28Cd20O48)", "note": "Its own record lists a doubt. In r²SCAN+rVV10 and r²SCAN the wurtzite phase's gap is under 0.6 eV, where a functional's error in the gap can weigh heavily on the responses.", "r²SCAN+rVV10": 9.0, "r²SCAN": 8.56, "HSE06": 7.49}, {"member": "n = 24 (Zn24Cd24O48)", "note": "Its own record lists a doubt. In r²SCAN+rVV10 and r²SCAN the wurtzite phase's gap is under 0.6 eV, where a functional's error in the gap can weigh heavily on the responses.", "r²SCAN+rVV10": 11.16, "r²SCAN": 10.3, "HSE06": 8.57}], "agreement": {"margin": 0.05, "all methods": {"on_each_member's_sign": {"agree": 8, "disagree": 0}, "on_each_pair's_order": {"agree": 28, "disagree": 0}}, "r²SCAN against r²SCAN+rVV10": {"on_each_member's_sign": {"agree": 8, "disagree": 0}, "on_each_pair's_order": {"agree": 28, "disagree": 0}, "mean_difference": -0.389, "mean_absolute_difference_as_percent_of_the_mean_size": 5.0, "mean_absolute_difference_in_changes_between_members_as_percent_of_their_mean_size": 9.9}, "HSE06 against r²SCAN+rVV10": {"on_each_member's_sign": {"agree": 8, "disagree": 0}, "on_each_pair's_order": {"agree": 28, "disagree": 0}, "mean_difference": -1.22, "mean_absolute_difference_as_percent_of_the_mean_size": 15.7, "mean_absolute_difference_in_changes_between_members_as_percent_of_their_mean_size": 34.2}, "PBEsol against r²SCAN+rVV10": {"on_each_member's_sign": {"agree": 5, "disagree": 0}, "on_each_pair's_order": {"agree": 10, "disagree": 0}, "mean_difference": -0.298, "mean_absolute_difference_as_percent_of_the_mean_size": 4.4, "mean_absolute_difference_in_changes_between_members_as_percent_of_their_mean_size": 12.0}, "LDA against r²SCAN+rVV10": {"on_each_member's_sign": {"agree": 5, "disagree": 0}, "on_each_pair's_order": {"agree": 10, "disagree": 0}, "mean_difference": -0.554, "mean_absolute_difference_as_percent_of_the_mean_size": 8.2, "mean_absolute_difference_in_changes_between_members_as_percent_of_their_mean_size": 14.2}}}, {"quantity": "the wurtzite phase's thickness coupling kt², in %", "methods_and_checks": ["DFT, for one domain at 0 K, from structures that the learned potential PET-MAD proposed. Each functional has its own relaxations. This quantity wasn't checked against measurements in ZnO."], "members": [{"member": "n = 0 (Zn48O48)", "r²SCAN+rVV10": 8.6, "r²SCAN": 7.8, "PBEsol": 6.9, "LDA": 7.5, "HSE06": 7.1}, {"member": "n = 2 (Zn46Cd2O48)", "r²SCAN+rVV10": 8.9, "r²SCAN": 8.1, "PBEsol": 7.1, "LDA": 7.7, "HSE06": 7.4}, {"member": "n = 4 (Zn44Cd4O48)", "note": "Its own record lists a doubt. In PBEsol the wurtzite phase's gap is under 0.6 eV, where a functional's error in the gap can weigh heavily on the responses.", "r²SCAN+rVV10": 9.3, "r²SCAN": 8.5, "PBEsol": 7.4, "LDA": 8.0, "HSE06": 7.7}, {"member": "n = 8 (Zn40Cd8O48)", "note": "Its own record lists a doubt. In PBEsol and LDA the wurtzite phase's gap is under 0.6 eV, where a functional's error in the gap can weigh heavily on the responses.", "r²SCAN+rVV10": 10.0, "r²SCAN": 9.1, "PBEsol": 7.8, "LDA": 8.4, "HSE06": 8.2}, {"member": "n = 12 (Zn36Cd12O48)", "note": "Its own record lists a doubt. In PBEsol and LDA the wurtzite phase's gap is under 0.6 eV, where a functional's error in the gap can weigh heavily on the responses.", "r²SCAN+rVV10": 10.9, "r²SCAN": 10.0, "PBEsol": 8.3, "LDA": 9.0, "HSE06": 8.9}, {"member": "n = 16 (Zn32Cd16O48)", "r²SCAN+rVV10": 11.5, "r²SCAN": 10.5, "HSE06": 9.3}, {"member": "n = 20 (Zn28Cd20O48)", "note": "Its own record lists a doubt. In r²SCAN+rVV10 and r²SCAN the wurtzite phase's gap is under 0.6 eV, where a functional's error in the gap can weigh heavily on the responses.", "r²SCAN+rVV10": 11.9, "r²SCAN": 10.9, "HSE06": 9.7}, {"member": "n = 24 (Zn24Cd24O48)", "note": "Its own record lists a doubt. In r²SCAN+rVV10 and r²SCAN the wurtzite phase's gap is under 0.6 eV, where a functional's error in the gap can weigh heavily on the responses.", "r²SCAN+rVV10": 15.0, "r²SCAN": 13.3, "HSE06": 11.3}], "agreement": {"margin": 0.15, "all methods": {"on_each_member's_sign": {"agree": 8, "disagree": 0}, "on_each_pair's_order": {"agree": 28, "disagree": 0}}, "r²SCAN against r²SCAN+rVV10": {"on_each_member's_sign": {"agree": 8, "disagree": 0}, "on_each_pair's_order": {"agree": 28, "disagree": 0}, "mean_difference": -0.988, "mean_absolute_difference_as_percent_of_the_mean_size": 9.2, "mean_absolute_difference_in_changes_between_members_as_percent_of_their_mean_size": 11.7}, "HSE06 against r²SCAN+rVV10": {"on_each_member's_sign": {"agree": 8, "disagree": 0}, "on_each_pair's_order": {"agree": 28, "disagree": 0}, "mean_difference": -2.06, "mean_absolute_difference_as_percent_of_the_mean_size": 19.2, "mean_absolute_difference_in_changes_between_members_as_percent_of_their_mean_size": 31.1}, "PBEsol against r²SCAN+rVV10": {"on_each_member's_sign": {"agree": 5, "disagree": 0}, "on_each_pair's_order": {"agree": 10, "disagree": 0}, "mean_difference": -2.04, "mean_absolute_difference_as_percent_of_the_mean_size": 21.4, "mean_absolute_difference_in_changes_between_members_as_percent_of_their_mean_size": 38.6}, "LDA against r²SCAN+rVV10": {"on_each_member's_sign": {"agree": 5, "disagree": 0}, "on_each_pair's_order": {"agree": 10, "disagree": 0}, "mean_difference": -1.42, "mean_absolute_difference_as_percent_of_the_mean_size": 14.9, "mean_absolute_difference_in_changes_between_members_as_percent_of_their_mean_size": 35.1}}}, {"quantity": "the wurtzite phase's C33, in GPa", "methods_and_checks": ["DFT, for one domain at 0 K, from structures that the learned potential PET-MAD proposed. Each functional has its own relaxations. Against measurements, the stiffness of stress-free cells in r²SCAN+rVV10 had errors of −19 to +14% (5 values) in ZnO and its alloys."], "members": [{"member": "n = 0 (Zn48O48)", "r²SCAN+rVV10": 223.0, "r²SCAN": 221.0, "PBEsol": 217.0, "LDA": 239.0, "HSE06": 219.0}, {"member": "n = 2 (Zn46Cd2O48)", "r²SCAN+rVV10": 216.0, "r²SCAN": 215.0, "PBEsol": 211.0, "LDA": 232.0, "HSE06": 213.0}, {"member": "n = 4 (Zn44Cd4O48)", "note": "Its own record lists a doubt. In PBEsol the wurtzite phase's gap is under 0.6 eV, where a functional's error in the gap can weigh heavily on the responses.", "r²SCAN+rVV10": 209.0, "r²SCAN": 208.0, "PBEsol": 204.0, "LDA": 225.0, "HSE06": 207.0}, {"member": "n = 8 (Zn40Cd8O48)", "note": "Its own record lists a doubt. In PBEsol and LDA the wurtzite phase's gap is under 0.6 eV, where a functional's error in the gap can weigh heavily on the responses.", "r²SCAN+rVV10": 196.0, "r²SCAN": 195.0, "PBEsol": 193.0, "LDA": 212.0, "HSE06": 196.0}, {"member": "n = 12 (Zn36Cd12O48)", "note": "Its own record lists a doubt. In PBEsol and LDA the wurtzite phase's gap is under 0.6 eV, where a functional's error in the gap can weigh heavily on the responses.", "r²SCAN+rVV10": 184.0, "r²SCAN": 184.0, "PBEsol": 182.0, "LDA": 200.0, "HSE06": 186.0}, {"member": "n = 16 (Zn32Cd16O48)", "r²SCAN+rVV10": 174.0, "r²SCAN": 174.0, "HSE06": 177.0}, {"member": "n = 20 (Zn28Cd20O48)", "note": "Its own record lists a doubt. In r²SCAN+rVV10 and r²SCAN the wurtzite phase's gap is under 0.6 eV, where a functional's error in the gap can weigh heavily on the responses.", "r²SCAN+rVV10": 166.0, "r²SCAN": 166.0, "HSE06": 169.0}, {"member": "n = 24 (Zn24Cd24O48)", "note": "Its own record lists a doubt. In r²SCAN+rVV10 and r²SCAN the wurtzite phase's gap is under 0.6 eV, where a functional's error in the gap can weigh heavily on the responses.", "r²SCAN+rVV10": 146.0, "r²SCAN": 149.0, "HSE06": 156.0}], "agreement": {"margin": 1.5, "all methods": {"on_each_member's_sign": {"agree": 8, "disagree": 0}, "on_each_pair's_order": {"agree": 28, "disagree": 0}}, "r²SCAN against r²SCAN+rVV10": {"on_each_member's_sign": {"agree": 8, "disagree": 0}, "on_each_pair's_order": {"agree": 28, "disagree": 0}, "mean_difference": -0.25, "mean_absolute_difference_as_percent_of_the_mean_size": 0.5, "mean_absolute_difference_in_changes_between_members_as_percent_of_their_mean_size": 4.9}, "HSE06 against r²SCAN+rVV10": {"on_each_member's_sign": {"agree": 8, "disagree": 0}, "on_each_pair's_order": {"agree": 28, "disagree": 0}, "mean_difference": 1.12, "mean_absolute_difference_as_percent_of_the_mean_size": 1.8, "mean_absolute_difference_in_changes_between_members_as_percent_of_their_mean_size": 16.0}, "PBEsol against r²SCAN+rVV10": {"on_each_member's_sign": {"agree": 5, "disagree": 0}, "on_each_pair's_order": {"agree": 10, "disagree": 0}, "mean_difference": -4.2, "mean_absolute_difference_as_percent_of_the_mean_size": 2.0, "mean_absolute_difference_in_changes_between_members_as_percent_of_their_mean_size": 10.2}, "LDA against r²SCAN+rVV10": {"on_each_member's_sign": {"agree": 5, "disagree": 0}, "on_each_pair's_order": {"agree": 10, "disagree": 0}, "mean_difference": 16.0, "mean_absolute_difference_as_percent_of_the_mean_size": 7.8, "mean_absolute_difference_in_changes_between_members_as_percent_of_their_mean_size": 0.0}}}]}